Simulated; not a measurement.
{"formula": "YVO3", "space_group": "C2/c", "property": "electronic permittivity and Born charges", "method": {"name": "HSE06 perturbation theory, with the ions held, on the structure from r²SCAN+U (U = 1 eV on V), in its magnetic order and averaged over that order's domains", "program": "dft", "known_error": "In our tests of HSE06 on 15 magnetic insulators, beside four in which it gave no value or didn't finish, the electronic permittivity was typically 6% from the measured one, and no crystal's mean error was much over 10%, except in two compounds of Eu, whose values were 20 and 51% too high."}, "notes": ["The indices and the reflectance, at normal incidence, hold well below the gap and above the vibrations, and the polarisability is by Clausius and Mossotti's relation. A single permittivity is a mean over directions, and the single index and the reflectance follow from the mean electronic permittivity. The principal indices are listed lowest first, and the birefringence is their spread.", "Tensors have x along a and y in the plane of a and b, and a Born tensor is that of the atom at its site's listed position, with a row for each direction of the field. An element's sites are numbered in the structure's order.", "The structure's stability wasn't tested in HSE06.", "The remaining notes are on the crystal's structure and ground state.", "In our tests on oxides, the gap in r²SCAN with a U missed measured ones by 0.5 eV on average, and was about as often too wide as too narrow.", "r²SCAN+U can choose the wrong magnetic order, or give one to a crystal that really has none."], "caution": "Some of these results are doubtful; see the notes after them.", "structure": {"cell": {"a": 9.627, "b": 5.501, "c": 9.219, "beta": 110.49}, "sites": [["Y", "8f", 0.1418, 0.1905, 0.6338], ["V", "4c", 0.25, 0.25, 0], ["V", "4e", 0, 0.2814, 0.25], ["O", "8f", 0.0667, 0.2266, 0.0702], ["O", "8f", 0.1484, 0.4596, 0.8252], ["O", "8f", 0.1706, 0.0411, 0.3653]], "relaxed_in": "r²SCAN+U (U = 1 eV on V)", "starting_structure": "a calculated one from the Alexandria database"}, "values": {"electronic_permittivity": 4.69, "refractive_index": 2.17, "principal_refractive_indices": [2.133, 2.167, 2.195], "birefringence": 0.062, "reflectance_below_the_gap": 0.136, "electronic_polarisability_Å3_per_formula_unit": 7.53, "electronic_permittivity_tensor": [[4.59, 0, 0.1], [0, 4.69, 0], [0.1, 0, 4.78]], "born_charges_e": [{"site": "Y", "mean": 3.86, "tensor": [[3.68, 0.04, 0.27], [0.07, 3.9, 0.18], [0.29, 0.03, 3.99]]}, {"site": "V1", "mean": 3.62, "tensor": [[3.13, 0.08, 0.28], [0.19, 3.89, -0.22], [0.03, -0.28, 3.84]]}, {"site": "V2", "mean": 3.58, "tensor": [[3.91, 0, -0.42], [0, 3.24, 0], [-0.05, 0, 3.61]]}, {"site": "O1", "mean": -2.5, "tensor": [[-2.92, 0.16, 0.38], [0.08, -1.83, -0.11], [0.44, -0.15, -2.74]]}, {"site": "O2", "mean": -2.52, "tensor": [[-2.25, 0.55, -0.42], [0.37, -2.79, 0.44], [-0.56, 0.67, -2.53]]}, {"site": "O3", "mean": -2.44, "tensor": [[-2.03, 0.23, -0.17], [0.22, -2.84, 0.54], [-0.15, 0.43, -2.44]]}]}, "ground_state": {"method": "r²SCAN+U", "program": "dft", "energy_above_hull_meV_per_atom": 50, "magnetic_order": "antiferromagnetic"}, "notes_on_the_results": {"notes": ["Where the gap without exact exchange is narrow or closed, as it is here, HSE06's electronic permittivity can be far off.", "The remaining notes are on the crystal's structure and ground state.", "The crystal lies 50 meV per atom above another structure of this formula, a measured one (COD 1531189) in space group Pnma.", "In its magnetic order, a distortion strains the crystal by up to 0.2%, which is averaged out in the structure that is given."]}, "run_times": {"this_property": ["HSE06 single point (40 atoms, 16 k-points, spin-polarised): 55 min on 16 vCPUs (AMD EPYC).", "HSE06 DFPT permittivity and Born charges with their ground state (40 atoms, 16 k-points, further k-points of its own for the field's response, spin-polarised): 18 min on 32 vCPUs (AMD EPYC).", "Together these used 24 vCPU-hours."]}}